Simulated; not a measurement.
{"formula": "Mn2GeTe2F2", "space_group": "P-4m2", "property": "altermagnetism and spin splitting", "method": {"name": "r²SCAN", "program": "dft", "known_error": "Its classing of a given order agreed with a second analysis for all 137 antiferromagnets in our tests, so it is as sure as the calculated order and structure."}, "notes": ["These values belong to the calculated collinear order, which may well not be the real one, and another order would have others.", "In the calculated order, spins are opposed in half of the Mn–Mn pairs at 3.66 Å and in half at 3.82 Å. The real crystal's pattern can be another.", "The values leave out spin–orbit coupling.", "The remaining notes are on the crystal's structure and ground state.", "With spin–orbit coupling a gap in r²SCAN is usually too narrow, so it needn't be nearer the real one than the gap without.", "r²SCAN can choose the wrong magnetic order, or give one to a crystal that really has none."], "caution": "The crystal's structure or ground state is in some doubt; see the notes after the results.", "values": {"is_altermagnet": false, "largest_spin_moment_within_a_sphere_μB": 4.26, "best_other_order_less_best_altermagnet_meV_per_magnetic_atom": -15}, "structure": {"cell": {"a": 3.82, "c": 9.707}, "sites": [["Mn", "2g", 0, 0.5, 0.3731], ["Ge", "1a", 0, 0, 0], ["Te", "2g", 0, 0.5, 0.7846], ["F", "1c", 0.5, 0.5, 0.5], ["F", "1d", 0, 0, 0.5]], "relaxed_in": "r²SCAN", "starting_structure": "a calculated one from the Open Quantum Materials Database"}, "ground_state": {"method": "r²SCAN", "program": "dft", "energy_above_hull_meV_per_atom": 260, "magnetic_order": "antiferromagnetic"}, "notes_on_the_results": {"notes": ["It isn't an altermagnet, since a translation takes one spin's atoms to the other's, which makes the two spins' bands the same at every k-point. Of the orders that were searched, the best altermagnet lies 15 meV per Mn higher.", "The remaining notes are on the crystal's structure and ground state.", "The ground state's band edges weren't searched for again with spin–orbit coupling, so its gap with that may be too wide.", "Without a U, the gap in r²SCAN of a compound with moments on an open d shell can be several times too narrow."]}}